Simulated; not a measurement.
{"material": "amorphous Hf₅₅Y₃₃Mg₁₂ oxide", "family": "amorphous high-κ oxides", "design": {"base": "Hf", "second": "Y", "second_percent": 33, "third": "Mg", "third_percent": 12, "fourth": null, "fourth_percent": 0, "nitrogen": 0}, "nominal_atomic_percent": {"Hf": 20.26, "Mg": 4.42, "O": 63.17, "Y": 12.15}, "method": "One cell of this glass, which learned potentials quenched from the melt and DFT then relaxed. One cell's values scatter about the glass's. Springs kept the hot anions from pairing. So fast a quench leaves more disorder than a real glass has, and the composition may really crystallise or unmix. VASP then calculated the cells in r²SCAN+rVV10 at one k-point, without spin. A cell counts as relaxed if no force is over 0.15 eV/Å. A learned potential proposes how the ions follow a strain or a field, and directions in which it slides are pinned. That can leave one cell's modulus a fifth too high. The moduli are Voigt's averages, an upper bound. Neighbours are counted within 1.32 times the cation's usual distance to its three nearest anions, and their means are over the cations. The mean bond length averages each kind of bond's median. The formation energy is from the elements' crystals and molecules, whose runs had their own cutoff and k-meshes, with no correction. The electrons' responses are plain r²SCAN's. The spectrum is of independent electrons on a finer mesh, with the empty bands raised by HSE06's shift. Tauc's line is fitted where α is 30,000 to 200,000 per cm, and no gap is given where it ends well below the cells' lowest transitions. The index is at 633 nm, from ε∞ in a finite field, with that spectrum's dispersion.", "check_against_measurements": {"summary": "Against measurements on dense films and bulk glasses of oxides and oxynitrides, this method's mean error, and its root-mean-square error in a change, were: density 1% low and 5% (45 cases); Young's modulus 18% low and 21% (29 cases); index 1% high and 3% (34 cases); dielectric constant κ 3% low and 37% (76 cases); Tauc gap 13% low and 23% (31 cases, and 1 with no value). Over amorphous materials of all sorts, they were 1% high and 2% for 50 bond lengths, and 1% high and 13% for 53 coordination numbers. No formation energy or thermal conductivity was compared.", "properties": {"density": {"bar": "met", "least_change_taken_as_resolved": "12%"}, "Young's modulus": {"bar": "missed, with an error in a change of 21% (23% among films), against a bar of 11% and 64% for predicting no change", "least_change_taken_as_resolved": "26%"}, "refractive index": {"bar": "missed, with an error in a change of 4.1% among films, against a bar of 3.5% and 19% for predicting no change", "least_change_taken_as_resolved": "7%"}, "dielectric constant κ": {"bar": "missed, with an error in a change of 37% (45% among films), against a bar of 15% and 90% for predicting no change", "least_change_taken_as_resolved": "57%"}, "Tauc gap": {"bar": "missed, with an error in a change of 23%, against a bar of 9% and 39% for predicting no change", "least_change_taken_as_resolved": "26%"}, "mean bond length": {"bar": "missed, with an error in a change of 2.7% among films, against a bar of 2% and 22% for predicting no change", "least_change_taken_as_resolved": "4%"}, "mean coordination number": {"bar": "missed, with an error in a change of 13% (15% among films), against a bar of 10% and 69% for predicting no change", "least_change_taken_as_resolved": "17%"}}}, "atoms_in_the_cell": {"Hf": 20, "Mg": 4, "O": 62, "Y": 12}, "density_g_per_cm3": 7.489, "youngs_modulus_gpa": 126.186, "mean_coordination": 6.278, "mean_bond_length_angstrom": 2.164, "formation_energy_ev_per_atom": -3.716, "static_dielectric_constant": 18.361, "refractive_index": 2.015, "tauc_gap_ev": 5.351, "bulk_modulus_gpa": 122.999, "shear_modulus_gpa": 47.473, "electronic_dielectric_constant": 3.948, "hse06_gap_between_levels_at_gamma_ev": 5.175, "failures": [], "structure_from_the_learned_potential": {"cubic_cell_side_angstrom": 10.854, "positions_angstrom": {"Hf": [[3.45, 1.913, 6.955], [6.299, 2.233, 5.568], [10.848, 1.413, 8.015], [4.771, 8.142, 3.462], [8.784, 4.601, 6.653], [6.228, 0.323, 1.317], [1.492, 4.771, 9.504], [6.118, 2.808, 8.745], [1.777, 6.486, 3.166], [9.744, 7.751, 9.098], [3.861, 3.093, 3.411], [4.33, 2.598, 0.347], [7.343, 7.612, 6.596], [1.174, 6.709, 6.705], [10.746, 9.514, 5.454], [7.796, 9.703, 3.808], [1.867, 8.333, 0.609], [4.392, 5.696, 0.42], [1.052, 3.793, 5.7], [4.455, 7.442, 8.587]], "Mg": [[1.715, 9.45, 8.513], [9.917, 6.126, 1.134], [7.173, 5.748, 9.159], [1.596, 0.939, 0.17]], "O": [[8.9, 9.254, 10.48], [7.766, 5.933, 5.267], [3.357, 5.895, 9.464], [9.719, 10.477, 3.806], [8.036, 0.315, 1.968], [5.439, 4.142, 10.121], [10.137, 3.045, 6.692], [0.214, 2.918, 4.096], [3.067, 3.364, 5.331], [0.592, 8.528, 9.944], [3.641, 0.669, 0.316], [2.507, 1.916, 2.516], [0.011, 4.691, 0.214], [0.287, 7.726, 1.677], [1.523, 2.011, 6.751], [4.488, 1.311, 5.232], [3.113, 7.285, 7.083], [7.193, 0.531, 4.879], [1.36, 10.197, 1.333], [5.148, 1.736, 2.206], [5.741, 8.982, 7.864], [0.476, 8.585, 7.228], [5.763, 6.833, 10.12], [2.067, 5.73, 5.111], [5.473, 6.865, 1.837], [6.266, 1.587, 10.435], [10.732, 1.777, 0.907], [2.91, 8.323, 2.584], [8.281, 5.727, 2.26], [10.463, 5.451, 5.877], [3.482, 10.78, 7.392], [2.619, 4.6, 2.956], [5.209, 3.388, 6.992], [0.383, 3.102, 9.124], [8.459, 8.809, 7.873], [1.977, 4.717, 7.44], [5.811, 6.345, 7.4], [4.085, 2.104, 8.952], [0.333, 6.267, 8.621], [0.111, 5.472, 2.863], [7.823, 3.921, 8.507], [6.357, 8.575, 4.967], [8.832, 8.488, 5.236], [1.279, 10.683, 4.828], [8.654, 6.605, 10.398], [8.538, 6.351, 7.756], [8.017, 3.206, 5.351], [9.965, 0.249, 6.571], [2.62, 3.607, 0.091], [5.591, 3.665, 4.364], [3.292, 8.821, 9.703], [0.615, 7.717, 4.637], [8.566, 8.414, 2.443], [1.237, 0.369, 9.156], [4.775, 6.378, 4.364], [6.363, 1.074, 7.539], [3.915, 9.544, 4.539], [4.855, 4.173, 1.76], [6.023, 9.516, 2.507], [2.575, 6.418, 1.021], [6.208, 9.829, 10.597], [9.134, 1.283, 9.156]], "Y": [[0.932, 3.49, 2.032], [9.545, 2.987, 10.445], [9.546, 1.614, 4.884], [7.745, 10.482, 8.987], [2.55, 10.642, 3.229], [7.192, 7.944, 0.71], [4.101, 5.296, 6.126], [9.454, 6.692, 3.959], [4.462, 10.707, 9.378], [5.184, 10.181, 6.069], [6.429, 5.29, 3.216], [9.972, 10.006, 1.45]]}}, "structure_relaxed_by_dft": {"cubic_cell_side_angstrom": 10.828, "positions_angstrom": {"Hf": [[3.432, 1.911, 6.95], [6.293, 2.219, 5.576], [10.811, 1.419, 7.999], [4.764, 8.115, 3.441], [8.753, 4.589, 6.633], [6.211, 0.329, 1.324], [1.492, 4.77, 9.484], [6.095, 2.808, 8.738], [1.805, 6.467, 3.187], [9.717, 7.741, 9.067], [3.856, 3.078, 3.428], [4.316, 2.588, 0.369], [7.327, 7.597, 6.583], [1.169, 6.694, 6.694], [10.723, 9.49, 5.436], [7.771, 9.665, 3.79], [1.858, 8.307, 0.599], [4.383, 5.674, 0.425], [1.041, 3.782, 5.692], [4.445, 7.418, 8.563]], "Mg": [[1.712, 9.433, 8.489], [9.887, 6.125, 1.127], [7.149, 5.734, 9.138], [1.585, 0.943, 0.17]], "O": [[8.881, 9.229, 10.442], [7.731, 5.911, 5.258], [3.359, 5.88, 9.428], [9.694, 10.428, 3.786], [8.023, 0.298, 1.974], [5.425, 4.147, 10.102], [10.103, 3.035, 6.675], [0.213, 2.926, 4.073], [3.052, 3.345, 5.332], [0.591, 8.508, 9.907], [3.639, 0.655, 0.344], [2.512, 1.928, 2.48], [0.017, 4.7, 0.207], [0.249, 7.744, 1.65], [1.508, 2.0, 6.735], [4.477, 1.315, 5.221], [3.108, 7.271, 7.057], [7.163, 0.503, 4.874], [1.37, 10.175, 1.323], [5.136, 1.721, 2.241], [5.744, 8.954, 7.836], [0.458, 8.564, 7.216], [5.745, 6.827, 10.098], [2.053, 5.692, 5.112], [5.471, 6.843, 1.835], [6.225, 1.6, 10.434], [10.712, 1.795, 0.902], [2.903, 8.289, 2.57], [8.295, 5.639, 2.282], [10.429, 5.446, 5.866], [3.47, 10.749, 7.378], [2.639, 4.594, 2.957], [5.19, 3.372, 6.989], [0.383, 3.108, 9.094], [8.451, 8.801, 7.835], [1.978, 4.701, 7.427], [5.801, 6.315, 7.391], [4.066, 2.102, 8.948], [0.331, 6.253, 8.597], [0.143, 5.483, 2.839], [7.801, 3.915, 8.477], [6.333, 8.528, 4.939], [8.816, 8.462, 5.224], [1.269, 10.675, 4.782], [8.621, 6.589, 10.375], [8.521, 6.342, 7.736], [8.004, 3.19, 5.31], [9.946, 0.244, 6.552], [2.62, 3.619, 0.089], [5.568, 3.667, 4.388], [3.282, 8.794, 9.689], [0.634, 7.696, 4.63], [8.518, 8.35, 2.437], [1.232, 0.372, 9.133], [4.724, 6.361, 4.348], [6.35, 1.077, 7.529], [3.903, 9.528, 4.512], [4.859, 4.152, 1.765], [6.004, 9.486, 2.484], [2.559, 6.396, 1.003], [6.199, 9.819, 10.561], [9.095, 1.309, 9.138]], "Y": [[0.939, 3.5, 2.017], [9.519, 3.014, 10.421], [9.534, 1.601, 4.844], [7.734, 10.467, 8.947], [2.568, 10.632, 3.192], [7.158, 7.954, 0.684], [4.089, 5.272, 6.119], [9.444, 6.662, 3.953], [4.45, 10.674, 9.365], [5.164, 10.154, 6.043], [6.425, 5.263, 3.225], [9.967, 9.949, 1.456]]}}, "run_times": ["melt and quench on the learned potential PET-MAD-S 1.6 (with VASP's single points, to correct its pressure), 6 runs (98 to 100 atoms): 3,654 to 7,067 s each on 4 vCPUs (Intel Xeon).", "r²SCAN+rVV10 relaxation in VASP, 6 runs (98 to 100 atoms): 293 to 1,180 s each on 16 vCPUs (AMD EPYC, Intel Xeon).", "r²SCAN response to a field in VASP, 4 runs (98 to 100 atoms): 2,061 to 2,337 s each on 16 vCPUs (AMD EPYC).", "r²SCAN+rVV10 force constants in VASP, 4 runs (98 to 100 atoms): 580 to 1,168 s each on 16 vCPUs (AMD EPYC, Intel Xeon).", "r²SCAN+rVV10 elastic constants in VASP, 6 runs (98 to 100 atoms): 1,089 to 1,290 s each on 16 vCPUs (AMD EPYC, Intel Xeon).", "HSE06 levels in VASP, 4 runs (98 to 100 atoms): 182 to 310 s each on 16 vCPUs (AMD EPYC, Intel Xeon).", "r²SCAN optical spectrum in VASP, 4 runs (98 to 100 atoms): 737 to 1,027 s each on 16 vCPUs (AMD EPYC, Intel Xeon)."]}